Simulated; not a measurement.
{"step": "H2* + F* → HF* + H*", "covered_by": "F*, 14 in the cell, or 13.6 a nm²", "face": "Ir(111)", "about": "Part of a network of reactions for the thermal atomic layer deposition of Ir on itself. The slab was cut from the crystal at rev-vdW-DF2's lattice (a = 3.859 Å), and is 11.1 Å thick, with its lowest 67% of atoms held. In rev-vdW-DF2's tests of this slab with Cl, CO and an adatom, a finer k-mesh than the energies' moved an energy of adsorption by up to 0.02 eV (1.0%), a wider cell (where the site was the same) by 0.05 eV (2.3%), and more held layers by 0.06 eV (2.9%), where the percentages are of those energies' mean size.", "method": "Plane-wave PAW DFT in our DFT code. rev-vdW-DF2 made the structures and vibrations, from starts that learned potentials proposed, and r²SCAN+rVV10, optB88-vdW and RPBE are single points on those structures. optB88-vdW is close kin to rev-vdW-DF2, so their agreement shows little. RPBE has no dispersion, so it binds large fragments too weakly, to the slab and to each other. A star marks what is adsorbed. Energies are electronic, with no zero-point energy unless they say so. PET-MAD ran with D3 dispersion. The slab is Ir96, with its lowest 64 atoms held, in a cell of 1.03 nm² by 30 Å, with a dipole correction. Its k-mesh is 2×2 shifted for structures and 3×3 shifted for energies, which are extrapolated from a Gaussian smearing of 0.2 eV. Each energy had a search for lower electronic states. rev-vdW-DF2's also tested for a magnet, and the other methods have spin only where it found one. In a bond or a structure the slab's atoms are marked (s) and the layer's (l), and z is from the slab's highest atom under the layer alone. Atoms count as bonded within 1.22 times the sum of their covalent radii plus 0.1 Å, and hollows of different stacking aren't told apart. Wavenumbers are with the slab held still, so by the reduced mass the stretch of a bond to one of its atoms is too low, by up to about half where that atom is much the lighter. The layer is held still too, so the stretch of a heavy atom's bond to one of its light atoms can be several times too low. The layer's copies are spectators, and whatever the equation names is added to them. Every structure has that same count, which stay whole on the slab but are arranged anew, and its energy is taken against the layer alone, as its own search arranged it, which needn't be the lowest way. What is added can squeeze the spectators into the rest of a small cell, which can cost more than on a wide face at this coverage. Only a metal atom that is added, bare or in a complex, may bond to spectators, and not if one of its ligands is their like. Any other bond to one counts as another species, and so as another step. Whether such a layer would form, or last at a process's temperature, isn't tested here. Each reactant and product is at its lowest found, in a cell of its own with the whole layer. But H2* was sought by landing the free molecule, so a lower form may lie behind a barrier. A path may pass through such a form, and the values still count from the given one.", "the_layer_alone_in_rev-vdW-DF2": {"copies_by_their_bonds": {"F to 1 Ir": 14}}, "search": "The learned potential PET-MAD began 36 scans and 80 guesses with the bonds half made, and refined the lowest.", "known_errors": ["Against 15 barriers of small molecules on Ru, Rh, Ir and NiAl, derived from measurements (three are those of functionals that match molecular beams, one of them RPBE), the mean absolute error was 0.41 eV (46% of the mean size) in rev-vdW-DF2, 0.50 (55%) in r²SCAN+rVV10, 0.35 (39%) in optB88-vdW and 0.16 (18%) in RPBE. On average rev-vdW-DF2 put the 7 from the gas 0.56 eV (77%) too low, the 5 splittings on the surface 0.29 eV (31%) too low and the 3 recombinations 0.28 eV (22%) too high. In rev-vdW-DF2, 29 differences between them of over 0.2 eV (0.87 on average) were 58% off, and 86% had the right sign. So rev-vdW-DF2 missed our pass mark (0.2 eV and 25%, with differences under 50% off and 85% right in sign). RPBE met it. Trends between faces are barely tested. No measured case had a halogen, a precursor or a large ligand, or was on Mo or a silicide.", "That check is of clean faces. Among spectators only two values were checked, water's binding among O on Ru and CO's barrier to burning among O on Rh (with 0.44 of a layer, against the measured 0.5), and the mean absolute error was 0.18 eV (20% of the mean size) in rev-vdW-DF2, 0.33 (37%) in r²SCAN+rVV10, 0.18 (21%) in optB88-vdW and 0.27 (30%) in RPBE. These are too few for a pass.", "A lower arrangement may exist. A fragment that is no step's reactant has seldom had such a start.", "Of 161 random states and tops on covered faces, a search twice as long from another seed found one lower by over 0.1 eV for 29 (18%), by 1.12 eV at most, and only a higher one for 25. It found one for 1 of the 2 that had none.", "In 14 random cases with no spin in the narrower cells, VASP's r²SCAN+rVV10 gave the saddles' heights over their two ends within 0.008 eV of this program's on average (1.0% of their mean size), and 0.04 eV at worst."], "outcome": "Its barrier is unknown, which doesn't show that the step is slow. The search with the potential found no path from these reactants to these products. That may mean that the layer leaves it no room or reacts with it, or only that the search failed.", "notes": ["H2* is bound differently on the clean face (no bond to the slab), so the two faces' values are of unlike states."], "run_times": ["a search for a fragment's layers with the learned potential PET-MAD (118 atoms): 2,085 s on 16 vCPUs (AMD EPYC).", "anneals by molecular dynamics, and relaxations with a learned potential, and not DFT (110 atoms): 94 s on one shared H100.", "relaxations with a learned potential, and not DFT (110 atoms): 1 s on one shared H100.", "rev-vdW-DF2 relaxation of a slab in our DFT code, 4 runs (110 atoms): 66 to 93 s each on 16 vCPUs (AMD EPYC).", "rev-vdW-DF2 single point on a slab in our DFT code, with a search for lower electronic states (110 atoms): 434 s on 16 vCPUs (AMD EPYC).", "a search for a fragment's poses with the learned potential PET-MAD (98 atoms): 132 s on 16 vCPUs (AMD EPYC).", "a search for a step's saddles with the learned potential PET-MAD, 2 runs (99 to 113 atoms): 1,532 to 2,878 s each on 16 vCPUs (AMD EPYC).", "a search for a fragment's poses among spectators with the learned potential PET-MAD (112 atoms): 826 s on 16 vCPUs (Intel Xeon)."]}